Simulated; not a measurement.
{"formula": "Cu3N", "space_group": "Pm-3m", "property": "relaxed structure and ground state", "method": {"name": "RPBE", "program": "dft", "in_general": "The crystal is relaxed with density functional theory in a plane-wave PAW code, using RPBE, a GGA functional, with spin. DFT starts from a learned potential's guess (PET-MAD or PET-OMat) where that lies near the starting structure, and from the starting structure too where the guess goes far. A few collinear magnetic orders are tried wherever a moment survives, and the relaxation keeps the starting symmetry unless such an order lowers it. All this is at 0 K, for perfectly ordered crystals, without zero-point energy, spin–orbit coupling, a Hubbard U or long-range dispersion forces."}, "values": {"volume_Å3_per_atom": 14.5, "density_g_per_cm3": 5.86, "formation_energy_eV_per_atom": 0.342, "band_gap_eV": 0.34, "least_direct_gap_eV": 0.85, "magnetic_order": "none"}, "structure": {"cell": {"a": 3.871}, "sites": [["Cu", "3c", 0, 0.5, 0.5], ["N", "1b", 0.5, 0.5, 0.5]], "relaxed_in": "RPBE", "starting_structure": "a measured one from the Crystallography Open Database", "before_relaxation": {"space_group": "Pm-3m", "cell": {"a": 3.814}, "sites": [["Cu", "3c", 0, 0.5, 0.5], ["N", "1b", 0.5, 0.5, 0.5]]}}, "measured": ["Measured at an unlisted temperature: a = 3.814 Å (Zachwieja and Jacobs, Journal of the Less-Common Metals 161, 175, 1990; COD 1536894). The relaxed volume is 4.5% larger."], "notes_on_the_results": {"notes": ["Relaxed Cu₃N: space group Pm-3m, 4 atoms in the primitive cell, 14.50 Å³ per atom, 5.86 g/cm³", "Neighbours: Cu has 2 N at 1.94 Å (180° apart) and 8 Cu at 2.74 Å. N has 6 Cu at 1.94 Å [NCu₆ octahedron].", "Formation energy: 0.342 eV per atom, from fcc Cu (space group Fm-3m) and N₂ molecules.", "Magnetism: no moments survive from a start with parallel spins.", "Band gap (RPBE): 0.34 eV, indirect, from R to M. The least direct gap is 0.85 eV, at a point near k = (0.5, 0.5, 0.25). Here k is in the reciprocal axes of the conventional cell."]}, "run_times": {"this_calculation": ["RPBE single point, 5 runs (4 atoms): from 3 s (256 k-points, spin-polarised) to 5 s (256 k-points, spin-polarised, light settings) on 4 vCPUs, summing to 18 s.", "RPBE relaxation (4 atoms, 686 k-points, 5 steps): 4 s on 4 vCPUs (AMD EPYC).", "RPBE single point with band energies, 2 runs (4 atoms, 500 k-points): 3 s (bands at 13 k-points) and 4 s (bands at 86 k-points) on 4 vCPUs (AMD EPYC).", "Together these used 1.9 vCPU-minutes."]}}